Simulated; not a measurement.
{"formula": "Li3Sr2YbBiSb2", "space_group": "Amm2", "property": "orbital make-up of the electronic states", "method": {"name": "r²SCAN+rVV10, with Löwdin's projections of the states", "program": "our DFT code", "known_error": "In our tests on 61 crystals, our DFT code and VASP agreed within 0.05 eV on a centre and 1 point on a share nine times in ten, but another choice of orbitals often changes a share by 10 to 60% of itself, and typically moves a centre by 0.1 eV, or by 0.3 for an early metal's d and 0.7 for a metal's p."}, "notes": ["Our DFT code projects the states on free atoms' orbitals, made orthogonal by Löwdin's method, and our own script averages over energy, so counts and shares are approximate.", "A shell's centre is the mean energy of the middle 80% of its filled states, over all its element's atoms, and its marks are the means around their 10% and 90% points. Its count includes its share of the bonds, so a formally empty shell has one too.", "Energies are from the valence-band top, and states are counted down to −12 eV, or −17 for Yb 5d, Bi 6s, Bi 6p, Sb 5s and Sb 5p. A shell may have gaps between its marks, so its centre is a mean and needn't be a level. Weight in a distant band can pull a mark far out, and the centre too.", "The shares of the highest filled and the lowest empty state are means over any states that are degenerate with them. Those within 0.3 eV can differ, since a flatter band nearby can outweigh that state.", "The rest of the states lies in shells that aren't named, such as most elements' outer s, or in no orbital, as between the atoms. Most metals' empty p shells aren't projected on, so their neighbours' counts and shares take in part of that weight.", "The empty d shell of Sr is projected on for the shares, and not for the counts.", "The d shells of Sr and Yb are wide enough to take in part of the neighbours' states, so their weight in the filled states can be too high.", "These states are calculated without spin–orbit coupling, which would split Bi 6p, Sb 5p and Yb 4f, and could mix or swap the make-up of the band edges.", "The remaining notes are on the crystal's structure and ground state.", "r²SCAN binds trivalent Yb too weakly, by about 0.6 eV for each Yb atom beyond its usual error, and divalent YbCl₂ by 0.4, in our tests against measurement.", "r²SCAN puts ytterbium's filled 4f states too high, so the real gap may be much wider than r²SCAN's."], "structure": {"cell": {"a": 4.684, "b": 13.276, "c": 7.831}, "sites": [["Li", "2a", 0, 0, 0], ["Li", "4d", 0, 0.1177, 0.3652], ["Sr", "4e", 0.5, 0.2155, 0.024], ["Yb", "2b", 0.5, 0, 0.6635], ["Bi", "2b", 0.5, 0, 0.2535], ["Sb", "4d", 0, 0.1591, 0.7387]], "relaxed_in": "r²SCAN+rVV10", "starting_structure": "a calculated one from the Open Quantum Materials Database"}, "values": {"filled_shells": {"Yb 5d": {"electrons_per_atom": 1.7, "centre_eV": null, "lower_mark_eV": null, "upper_mark_eV": -1.8}, "Yb 4f": {"electrons_per_atom": 13.9, "centre_eV": -0.08, "lower_mark_eV": -0.1, "upper_mark_eV": 0.0}, "Bi 6s": {"electrons_per_atom": 1.7, "centre_eV": -11.18, "lower_mark_eV": -11.3, "upper_mark_eV": -10.5}, "Bi 6p": {"electrons_per_atom": 4.6, "centre_eV": -2.61, "lower_mark_eV": -3.8, "upper_mark_eV": -1.8}, "Sb 5s": {"electrons_per_atom": 1.6, "centre_eV": -9.5, "lower_mark_eV": -9.8, "upper_mark_eV": -8.5}, "Sb 5p": {"electrons_per_atom": 4.6, "centre_eV": -2.59, "lower_mark_eV": -3.9, "upper_mark_eV": -1.7}}, "shares_within_0.3_eV_of_the_valence_band_top_percent": {"Yb 4f": 99, "Sr 4d": 1}, "shares_within_0.3_eV_of_the_conduction_band_bottom_percent": {"Sr 4d": 51, "Yb 5d": 26, "Yb 4f": 4, "Sb 5p": 3, "Sb 5s": 1, "Bi 6p": 1, "the rest": 15}, "shares_of_the_highest_filled_state_percent": {"Yb 4f": 93, "Sb 5p": 5, "Yb 5d": 1, "Bi 6p": 1}, "shares_of_the_lowest_empty_state_percent": {"Sr 4d": 48, "Yb 5d": 29, "Yb 4f": 8, "Sb 5s": 2, "the rest": 13}}, "ground_state": {"method": "r²SCAN+rVV10", "program": "our DFT code", "energy_above_hull_meV_per_atom": 27, "magnetic_order": "none"}, "notes_on_the_results": {"notes": ["Part of Yb 5d lies far down, among the s bands, which pull its lower mark down to −9.8 eV, and can pull its centre too, which comes out at −3.90 eV, so neither is given as a value.", "The remaining notes are on the crystal's structure and ground state.", "Spin–orbit coupling takes the ground state's density of states at the Fermi level from 0.00 to 0.29 per eV per atom."]}, "run_times": {"this_property": ["Our DFT code, r²SCAN+rVV10 single point with density of states, 2 runs (9 atoms, 288 k-points, 972-point k-mesh for the density of states): 41 to 80 s each on 16 vCPUs (Intel Xeon).", "Of these, the runs added for the analysis of the shells (methods run: r²SCAN+rVV10) used 21 vCPU-minutes.", "Of these, the runs added for the analysis of the band edges (methods run: r²SCAN+rVV10) used 11 vCPU-minutes.", "A calculation may also rest on runs that weren't added for it."]}}